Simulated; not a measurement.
{"formula": "NdZnAsO", "space_group": "P4/nmm", "property": "lattice thermal conductivity", "of": {"temperature_K": 300}, "method": {"name": "the phonons' Boltzmann equation with three-phonon, four-phonon and isotope scattering, and wave-like tunnelling between branches, on forces from r²SCAN", "program": "Our DFT code, phono3py 4.13 and FourPhonon 1.3, with our own scripts for the force constants", "known_error": "In our test of r²SCAN near 300 K on 44 crystals that are bonded in three dimensions, it lay typically 13% above single crystals' measured values and 50% above polycrystals', and one in ten was off by a factor of 2."}, "notes": ["The crystal is taken as perfectly ordered, and any mixing of its elements on one kind of site, as in a solid solution, would usually lower the conductivity, and greatly if their masses differ widely.", "The conductivity is a mean over directions, for the perfect lattice as it is at 0 K, whether or not that survives to this temperature.", "The force constants were fitted to the forces in 90 randomly displaced supercells, with Born charges found by perturbation theory in our DFT code with r²SCAN.", "The strongest bonds set the cubic forces' share, which says little of a loosely held atom.", "The carriers' medians are weighted by the heat that each mode carries, and that of the free path needn't be the product of the other two. These medians follow whichever modes still carry the heat, so more scattering can raise them.", "The carriers' speed along a direction is only its part that way, and the figures that name no direction are of the mean.", "Branches are counted from the lowest at each wavevector.", "The phonons' mesh has 1,183 wavevectors, and a listed mode's share of the heat is that of all its equivalent wavevectors together. The modes nearest Γ also stand for the longer waves that the mesh misses, so their shares, and those of the lowest frequencies, depend on the mesh.", "Tunnelling between branches is in the conductivity, and is left out of the shares of the heat and of the medians.", "The 4f levels of Nd, which scatter phonons and hold heat in a real crystal, are left out.", "Wavevectors q are in the reciprocal axes of the conventional cell.", "Our tests of these vibrations against measurement had no crystal with a partly filled 4f shell in the core.", "The remaining notes are on the crystal's structure and ground state.", "Nd is calculated as trivalent, with its 4f electrons held in the core, so their moment and levels are left out. Its PAW file is pslibrary's, regenerated with an added f projector that was set by agreement with VASP.", "The gap in r²SCAN is typically 20 to 30% too narrow, by our tests."], "caution": "Some of these results are doubtful; see the notes after them.", "structure": {"origin_choice": 2, "cell": {"a": 4.038, "c": 9.046}, "sites": [["Nd", "2c", 0.25, 0.25, 0.3693], ["Zn", "2a", 0.75, 0.25, 0], ["As", "2c", 0.25, 0.25, 0.8274], ["O", "2b", 0.75, 0.25, 0.5]], "relaxed_in": "r²SCAN", "starting_structure": "a calculated one from the Materials Project"}, "values": {"conductivity_W_per_m_K": 6.1, "conductivity_by_axis_W_per_m_K": {"a": 7.7, "b": 7.7, "c": 3.0}, "isotopically_pure_conductivity_W_per_m_K": 6.2, "conductivity_in_100_nm_grains_W_per_m_K": 4.3, "conductivity_by_axis_within_one_100_nm_grain_W_per_m_K": {"a": 5.7, "b": 5.7, "c": 1.5}, "frequency_below_which_heat_is_carried_in_100_nm_grains_cm-1": {"50%": 80, "90%": 391}, "percent_of_heat_by_the_lowest_three_branches_in_100_nm_grains": 43, "lattice_thermal_diffusivity_mm2_per_s": 3.0, "isochoric_heat_capacity_MJ_per_m3_K": 2.03, "heat_carriers": {"median_free_path_nm": 18, "median_speed_km_per_s": 2.3, "median_lifetime_ps": 9.5, "percent_of_heat_capacity_that_carries_half_the_heat": 3.0}, "heat_carriers_along_the_best_direction": {"median_speed_km_per_s": 1.9, "median_lifetime_ps": 7.9, "percent_of_heat_capacity_that_carries_half_the_heat": 2.8}, "heat_carriers_along_the_worst_direction": {"median_speed_km_per_s": 1.9, "median_lifetime_ps": 41, "percent_of_heat_capacity_that_carries_half_the_heat": 0.14}, "frequency_below_which_heat_is_carried_cm-1": {"50%": 62, "90%": 376}, "percent_of_heat_by_frequency_cm-1": {"0 to 50": 41, "50 to 100": 33, "100 to 150": 7, "150 to 200": 3, "200 to 250": 0, "250 to 300": 0, "300 to 350": 2, "350 to 400": 8, "400 to 450": 4, "over 450": 3}, "percent_of_heat_by_branch": {"1": 13, "2": 20, "3": 23, "4": 7, "5": 6, "6": 5, "7 to 24": 26}, "modes_that_carry_the_most_heat": [{"branch": 3, "at": "q = (1/13, 0, 0)", "equivalent_wavevectors": 4, "frequency_cm-1": 32, "speed_km_per_s": 5.0, "lifetime_ps": 72, "percent_of_heat": 5.6}, {"branch": 3, "at": "q = (0, 0, 1/7)", "equivalent_wavevectors": 2, "frequency_cm-1": 20, "speed_km_per_s": 3.8, "lifetime_ps": 200, "percent_of_heat": 3.4}, {"branch": 2, "at": "q = (1/13, 0, 1/7)", "equivalent_wavevectors": 8, "frequency_cm-1": 20, "speed_km_per_s": 2.5, "lifetime_ps": 96, "percent_of_heat": 2.9}, {"branch": 3, "at": "q = (1/13, 0, 1/7)", "equivalent_wavevectors": 8, "frequency_cm-1": 36, "speed_km_per_s": 4.5, "lifetime_ps": 26, "percent_of_heat": 2.6}, {"branch": 2, "at": "q = (1/13, 1/13, 0)", "equivalent_wavevectors": 4, "frequency_cm-1": 28, "speed_km_per_s": 3.0, "lifetime_ps": 98, "percent_of_heat": 2.2}, {"branch": 2, "at": "q = (1/13, 0, 0)", "equivalent_wavevectors": 4, "frequency_cm-1": 15, "speed_km_per_s": 2.3, "lifetime_ps": 100, "percent_of_heat": 1.8}, {"branch": 2, "at": "q = (1/13, 1/13, 1/7)", "equivalent_wavevectors": 8, "frequency_cm-1": 30, "speed_km_per_s": 2.8, "lifetime_ps": 43, "percent_of_heat": 1.5}, {"branch": 3, "at": "q = (1/13, 1/13, 0)", "equivalent_wavevectors": 4, "frequency_cm-1": 41, "speed_km_per_s": 4.1, "lifetime_ps": 31, "percent_of_heat": 1.4}], "heat_capacity_weighted_anharmonic_linewidth_percent_of_frequency": 1.9, "cubic_forces_at_classical_thermal_displacements_percent_of_harmonic": 18, "four_phonon_percent_of_heat_carrying_phonons_scattering": 8, "tunnelling_percent_of_conductivity": 2}, "ground_state": {"method": "r²SCAN", "program": "our DFT code", "energy_above_hull_meV_per_atom": 0, "magnetic_order_without_4f_moments": "none"}, "notes_on_the_results": {"notes": ["The conductivity would be 10% higher without four-phonon scattering, and 2% lower in the relaxation-time approximation.", "Our own correction for the longest sound waves, which phono3py's mesh samples poorly, gives 10% of the conductivity.", "The grains' walls are taken to scatter every phonon. The conductivity in grains includes 0.13 W/(m K) of tunnelling, which was calculated again with the walls' scattering added to the modes' widths. The values by axis within one grain include tunnelling.", "By the fitted force constants, the lowest optical mode at Γ is 56 cm⁻¹, moving the atoms mostly perpendicular to c, with 42% of its kinetic energy on Nd, 36% on Zn and 18% on As; and the lowest mode of the waves that double the cell, at Z, is 35 cm⁻¹, moving the atoms mostly perpendicular to c, with 89% of its kinetic energy on Nd. Under 40 cm⁻¹ the fit can be off by tens of cm⁻¹, and can hide a weak instability. A mode can be low because its atoms are heavy, so these shares needn't show which atom is held most loosely.", "A separate calculation of its harmonic spectrum, by frozen waves, found no imaginary mode at its own wavevectors."]}, "run_times": {"this_property": ["Drawing of randomly displaced supercells: 1 s on 4 vCPUs (Intel Xeon).", "Our DFT code, r²SCAN single point, 82 runs: from 10 s (24 atoms, 12 k-points) to 45 s (40 atoms, 8 k-points) on 4 vCPUs, summing to 34 min.", "Our DFT code, r²SCAN single point, 12 runs: from 12 s (24 atoms, 36 k-points) to 27 s (40 atoms, 3×3×3 k-mesh) on 16 vCPUs (AMD EPYC), summing to 3.4 min.", "Our DFT code, r²SCAN DFPT permittivity and Born charges with their ground state (8 atoms, 144 k-points, 768-point k-mesh for the field's response in a reduced basis, 1,400-point k-mesh for the sum of the electric susceptibility): 2.0 min on 16 vCPUs (AMD EPYC).", "phono3py and FourPhonon, phonon Boltzmann transport with three-phonon scattering and randomly sampled four-phonon processes, after a fit of force constants to given forces (8 atoms, 1,183 three-phonon q-points): 2.0 min on 16 vCPUs (AMD EPYC).", "Together these used 4.2 vCPU-hours."]}}